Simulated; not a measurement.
{"material": "amorphous Zr₀.₆Mg₀.₄O₁.₆ on Si", "family": "amorphous insulators on silicon, germanium and other cubic channels", "design": {"channel": "Si", "host": "Zr", "guest": "Mg", "share": 0.4, "nitrogen": 0}, "what": "one periodic stack of amorphous Zr₀.₆Mg₀.₄O₁.₆ and Si(001), with two interfaces", "formula": "Mg18Zr27O88Si88", "method": "A stack is periodic, with two abrupt interfaces on Si(001), and has no native oxide, interlayer, hydrogen or fixed charge. The insulator has just enough extra anions to take the electrons of the faces' cut bonds. The insulator was melted and quenched between the faces by the learned potential PET-MAD, with every mass set to 25 u, under restraints that keep the channel whole, its back bonds free of anions, the anions apart and the film unpolarised. Then r²SCAN relaxed it for up to about eight steps at one k-point, with the channel's inner planes held, and lined up the two sides by the potentials at their atoms. The insulator's edges are medians over 6 cells of the glass alone, which PET-MAD quenched and r²SCAN relaxed. They are from PBE0 with 1/ε∞ of exact exchange, in one snapshot of PET-MAD's zero-point and 300 K vibrations. The channel's edges are HSE06's at r²SCAN's lattice, with the valence edge raised as spin–orbit coupling raises r²SCAN's. The code is our DFT code, but for the channel's lattice and spin–orbit shift and the glass's ε∞, which are VASP's.", "check_against_measurements": {"summary": "This method failed its check, against internal photoemission from one group on 12 channels and photoemission from seven groups on silicon. Between channels, a change in the insulator's conduction edge over the channel's valence edge was 0.68 eV off (root mean square), where 0.5 was allowed and predicting no change gives 0.70. A change of insulator was 0.69 eV off for electrons, against 0.64, and 0.87 for holes, against 0.92. Without silica, both were about twice as far off as predicting no change. Against internal photoemission, the conduction edges of insulators other than silica lay 0.5 eV too low on silicon, on average, and 0.5 eV too high on germanium. Barriers for holes were 0.7 eV too high on average, and Al₂O₃'s and HfO₂'s on silicon 0.9 to 2.3 eV too high. Nine of the alloy channels weren't compared, SiGe among them. The channel's gap, which the barrier for electrons subtracts, is unchecked, as are the density, the permittivity and the bonds.", "properties": {}}, "caveats": ["The potential feels no long-range field, and it sets where the ions near the interface end up, and so the interface's dipole. Melting eight pairs again in r²SCAN moved their mean barriers by up to 0.7 eV, and the standard errors leave that out.", "A stack has a gap if r²SCAN gives it over 0.3 eV at its one k-point. The others are averaged in, and the mean is unsound if they are the majority.", "By our own rule, a cell is partly crystallised if its cations' strongest Bragg peak is over half a perfect crystal's. Glassy ones have 0.15 to 0.4 of it, and some lie between.", "The hybrid's gaps of these glasses can miss those of real films by about 2 eV either way. Silica's is 9.9 eV against a measured 8.9 (Afanas'ev and Stesmans, 2000)."], "why_null": "On silicon, melts by this potential put the conduction edges of Al₂O₃, AlN and ZrO₂ 0.9 to 1.7 eV below those from internal photoemission, so such melts' barriers are left null where the cations are mostly Al or mostly Zr.", "against_photoemission": "This very pair wasn't compared. In the check's ZrO₂ on Si, the insulator's conduction edge over the channel's valence edge is 0.57 eV below the median of 3 series of measurements (whose values span 1.0 eV), and the barrier for holes is 0.30 eV above the median of 3 series of measurements (whose values span 0.6 eV). This design may miss by another amount.", "this_stack": {"electron_barrier_ev": null, "hole_barrier_ev": null, "r2scan_gap_at_one_k_point_ev": 1.221}, "mean_of_all_stacks": {"electron_barrier_ev": null, "hole_barrier_ev": null, "percent_with_a_gap": 100.0}, "partly_crystallised": false, "strongest_bragg_peak_of_the_cations": 0.28, "mean_atom_of_the_channel_faces": {"bonds_to_insulator_anions": 2.0, "bonds_to_insulator_cations": 0.0, "bonds_along_the_face": 0.0, "share_with_under_four_bonds": 0.0}, "largest_force_left_ev_angstrom": 0.125, "quench_ps": 13.8, "structure_from_learned_potential": {"lattice_angstrom": [[10.88, 0.0, 0.0], [0.0, 10.88, 0.0], [0.0, 0.0, 30.612]], "sites_fractional": [["Si", 0.0031, 0.0199, 0.4477], ["Si", 0.215, 0.2315, 0.4428], ["Si", 0.981, 0.4746, 0.4402], ["Si", 0.2774, 0.7679, 0.449], ["Si", 0.4875, 0.9712, 0.4441], ["Si", 0.7798, 0.2654, 0.4535], ["Si", 0.5069, 0.5192, 0.4451], ["Si", 0.7094, 0.7305, 0.447], ["Si", 0.1176, 0.3687, 0.3954], ["Si", 0.3727, 0.1225, 0.4042], ["Si", 0.1222, 0.8733, 0.4065], ["Si", 0.3731, 0.6277, 0.3992], ["Si", 0.6259, 0.3701, 0.4071], ["Si", 0.8722, 0.129, 0.401], ["Si", 0.6188, 0.8673, 0.3966], ["Si", 0.8661, 0.6263, 0.4039], ["Si", 0.9936, 0.2449, 0.353], ["Si", 0.2468, 0.9977, 0.3582], ["Si", 0.9979, 0.7495, 0.359], ["Si", 0.249, 0.4996, 0.3555], ["Si", 0.4999, 0.2492, 0.3592], ["Si", 0.7489, 0.9992, 0.3565], ["Si", 0.4959, 0.7461, 0.3529], ["Si", 0.7463, 0.4966, 0.3581], ["Si", 0.125, 0.125, 0.311], ["Si", 0.375, 0.375, 0.311], ["Si", 0.125, 0.625, 0.311], ["Si", 0.375, 0.875, 0.311], ["Si", 0.625, 0.125, 0.311], ["Si", 0.875, 0.375, 0.311], ["Si", 0.625, 0.625, 0.311], ["Si", 0.875, 0.875, 0.311], ["Si", 0.0, 0.0, 0.2666], ["Si", 0.25, 0.25, 0.2666], ["Si", 0.0, 0.5, 0.2666], ["Si", 0.25, 0.75, 0.2666], ["Si", 0.5, 0.0, 0.2666], ["Si", 0.75, 0.25, 0.2666], ["Si", 0.5, 0.5, 0.2666], ["Si", 0.75, 0.75, 0.2666], ["Si", 0.125, 0.375, 0.2221], ["Si", 0.375, 0.125, 0.2221], ["Si", 0.125, 0.875, 0.2221], ["Si", 0.375, 0.625, 0.2221], ["Si", 0.625, 0.375, 0.2221], ["Si", 0.875, 0.125, 0.2221], ["Si", 0.625, 0.875, 0.2221], ["Si", 0.875, 0.625, 0.2221], ["Si", 0.0, 0.25, 0.1777], ["Si", 0.25, 0.0, 0.1777], ["Si", 0.0, 0.75, 0.1777], ["Si", 0.25, 0.5, 0.1777], ["Si", 0.5, 0.25, 0.1777], ["Si", 0.75, 0.0, 0.1777], ["Si", 0.5, 0.75, 0.1777], ["Si", 0.75, 0.5, 0.1777], ["Si", 0.125, 0.125, 0.1333], ["Si", 0.375, 0.375, 0.1333], ["Si", 0.125, 0.625, 0.1333], ["Si", 0.375, 0.875, 0.1333], ["Si", 0.625, 0.125, 0.1333], ["Si", 0.875, 0.375, 0.1333], ["Si", 0.625, 0.625, 0.1333], ["Si", 0.875, 0.875, 0.1333], ["Si", 0.999, 0.0041, 0.0876], ["Si", 0.2484, 0.253, 0.0895], ["Si", 0.0026, 0.5, 0.0865], ["Si", 0.255, 0.7484, 0.0873], ["Si", 0.5008, 0.0005, 0.088], ["Si", 0.7497, 0.2516, 0.087], ["Si", 0.5, 0.5005, 0.0872], ["Si", 0.7564, 0.7476, 0.09], ["Si", 0.1309, 0.3763, 0.0414], ["Si", 0.3748, 0.1316, 0.0455], ["Si", 0.1339, 0.8806, 0.045], ["Si", 0.3843, 0.6313, 0.04], ["Si", 0.625, 0.3745, 0.0416], ["Si", 0.8773, 0.1349, 0.0406], ["Si", 0.6356, 0.8753, 0.0468], ["Si", 0.8829, 0.6314, 0.0422], ["Si", 0.0273, 0.2344, 0.9945], ["Si", 0.2356, 0.0271, 0.0009], ["Si", 0.9953, 0.7815, 0.9993], ["Si", 0.2797, 0.4811, 0.9982], ["Si", 0.4781, 0.2652, 0.9973], ["Si", 0.771, 0.9833, 0.0003], ["Si", 0.5424, 0.7379, 0.9985], ["Si", 0.7378, 0.5205, 0.0008], ["O", 0.5269, 0.4488, 0.8864], ["O", 0.5044, 0.2, 0.9496], ["Mg", 0.0917, 0.1874, 0.895], ["O", 0.9878, 0.4356, 0.7308], ["Mg", 0.241, 0.5068, 0.4991], ["Mg", 0.5255, 0.3191, 0.8046], ["O", 0.8702, 0.1167, 0.5954], ["O", 0.9984, 0.2784, 0.9442], ["O", 0.2303, 0.4445, 0.6762], ["O", 0.0573, 0.7504, 0.7065], ["Zr", 0.6911, 0.72, 0.6628], ["Zr", 0.3427, 0.4469, 0.8907], ["O", 0.0183, 0.4109, 0.576], ["Zr", 0.5453, 0.0432, 0.8115], ["Zr", 0.1223, 0.5689, 0.7151], ["O", 0.2765, 0.6228, 0.874], ["Zr", 0.9894, 0.931, 0.7189], ["Zr", 0.3695, 0.0931, 0.9046], ["O", 0.3549, 0.2904, 0.6229], ["Mg", 0.9142, 0.9294, 0.9233], ["O", 0.8319, 0.9328, 0.752], ["Zr", 0.7595, 0.1488, 0.735], ["Zr", 0.6319, 0.4834, 0.7263], ["O", 0.2664, 0.2746, 0.8992], ["Zr", 0.0327, 0.3413, 0.786], ["Zr", 0.2401, 0.0749, 0.7445], ["O", 0.4864, 0.1919, 0.8588], ["O", 0.5823, 0.0088, 0.4825], ["O", 0.5447, 0.8661, 0.79], ["Mg", 0.7465, 0.2574, 0.5669], ["Mg", 0.4098, 0.3546, 0.5335], ["O", 0.0996, 0.0848, 0.7004], ["O", 0.2013, 0.7552, 0.6109], ["O", 0.3776, 0.101, 0.7909], ["O", 0.5975, 0.0594, 0.7384], ["O", 0.7595, 0.2022, 0.5013], ["O", 0.7813, 0.3762, 0.6164], ["Zr", 0.1745, 0.378, 0.61], ["Mg", 0.1393, 0.6446, 0.9181], ["O", 0.3075, 0.9964, 0.9559], ["O", 0.0574, 0.5229, 0.4834], ["O", 0.0054, 0.5515, 0.8906], ["Mg", 0.3395, 0.501, 0.7796], ["O", 0.2184, 0.0699, 0.8657], ["Zr", 0.0125, 0.1224, 0.6376], ["O", 0.7792, 0.5508, 0.5386], ["O", 0.3912, 0.0212, 0.626], ["O", 0.9016, 0.1957, 0.7795], ["O", 0.6709, 0.1882, 0.7994], ["O", 0.5257, 0.825, 0.9564], ["O", 0.0638, 0.937, 0.6392], ["O", 0.4231, 0.4731, 0.4854], ["O", 0.637, 0.6247, 0.985], ["O", 0.3796, 0.8753, 0.4616], ["O", 0.6473, 0.0898, 0.569], ["Zr", 0.2067, 0.1234, 0.5331], ["Zr", 0.8282, 0.1475, 0.8429], ["Mg", 0.6246, 0.4651, 0.6086], ["O", 0.0012, 0.7028, 0.5659], ["Zr", 0.6203, 0.5763, 0.8404], ["O", 0.142, 0.5185, 0.7858], ["Zr", 0.3873, 0.3494, 0.6848], ["O", 0.2871, 0.8048, 0.8075], ["Mg", 0.1698, 0.7717, 0.547], ["O", 0.8074, 0.4517, 0.9613], ["O", 0.2341, 0.5232, 0.95], ["O", 0.3855, 0.3796, 0.983], ["O", 0.5395, 0.446, 0.6679], ["O", 0.5615, 0.3308, 0.5704], ["O", 0.5704, 0.7251, 0.8767], ["Mg", 0.1067, 0.9446, 0.836], ["O", 0.7356, 0.801, 0.493], ["O", 0.3647, 0.1687, 0.7029], ["Zr", 0.4042, 0.7657, 0.7592], ["O", 0.5992, 0.6861, 0.7252], ["O", 0.7501, 0.3247, 0.7125], ["O", 0.1416, 0.1876, 0.5892], ["O", 0.8584, 0.07, 0.6808], ["O", 0.6084, 0.6237, 0.4604], ["Mg", 0.7054, 0.8077, 0.7686], ["O", 0.4638, 0.9506, 0.8752], ["Zr", 0.484, 0.0184, 0.6855], ["O", 0.4591, 0.6257, 0.8049], ["Zr", 0.8861, 0.6847, 0.8619], ["O", 0.1012, 0.9632, 0.7714], ["O", 0.3521, 0.921, 0.7211], ["O", 0.2976, 0.6282, 0.733], ["Zr", 0.0293, 0.7452, 0.633], ["O", 0.12, 0.1167, 0.4657], ["O", 0.731, 0.0012, 0.9493], ["Mg", 0.7153, 0.713, 0.5519], ["O", 0.0458, 0.7663, 0.9498], ["O", 0.266, 0.4496, 0.5602], ["O", 0.3516, 0.3889, 0.828], ["O", 0.7637, 0.6913, 0.8125], ["O", 0.7663, 0.2667, 0.8868], ["O", 0.6057, 0.1326, 0.6501], ["Zr", 0.8841, 0.4159, 0.6667], ["O", 0.0436, 0.7749, 0.847], ["Mg", 0.4044, 0.7615, 0.8551], ["Zr", 0.4873, 0.1664, 0.5956], ["O", 0.6388, 0.6485, 0.6077], ["O", 0.7485, 0.885, 0.5712], ["O", 0.241, 0.2987, 0.4894], ["O", 0.3796, 0.1645, 0.5406], ["Zr", 0.952, 0.5402, 0.5405], ["O", 0.8471, 0.8165, 0.6509], ["O", 0.6106, 0.8914, 0.6619], ["O", 0.4582, 0.3929, 0.7463], ["O", 0.7723, 0.5613, 0.6879], ["Zr", 0.7396, 0.994, 0.5167], ["O", 0.0273, 0.2981, 0.6548], ["O", 0.2011, 0.9518, 0.5494], ["O", 0.9179, 0.9892, 0.4896], ["O", 0.9901, 0.3046, 0.8519], ["O", 0.1748, 0.237, 0.7784], ["O", 0.1229, 0.119, 0.9834], ["Zr", 0.8929, 0.4071, 0.9051], ["O", 0.6502, 0.4515, 0.7917], ["O", 0.2378, 0.6973, 0.4939], ["O", 0.7015, 0.0078, 0.8551], ["O", 0.7769, 0.5265, 0.8742], ["O", 0.0201, 0.5606, 0.6539], ["O", 0.8835, 0.3749, 0.462], ["Mg", 0.2912, 0.2196, 0.8297], ["Zr", 0.6303, 0.881, 0.9043], ["Mg", 0.2414, 0.9289, 0.6147], ["O", 0.806, 0.8019, 0.9013], ["Mg", 0.594, 0.2818, 0.9013], ["O", 0.894, 0.8941, 0.9893], ["Zr", 0.7405, 0.0024, 0.6244], ["Mg", 0.1714, 0.6697, 0.8225], ["O", 0.9662, 0.0467, 0.8757]]}, "structure_after_r2scan": {"lattice_angstrom": [[10.88, 0.0, 0.0], [0.0, 10.88, 0.0], [0.0, 0.0, 30.612]], "sites_fractional": [["Si", 0.0025, 0.0196, 0.4465], ["Si", 0.2148, 0.2312, 0.4422], ["Si", 0.9803, 0.474, 0.4394], ["Si", 0.2769, 0.7684, 0.4483], ["Si", 0.4868, 0.9704, 0.4436], ["Si", 0.7792, 0.2658, 0.4525], ["Si", 0.5058, 0.5199, 0.445], ["Si", 0.709, 0.7296, 0.4464], ["Si", 0.1177, 0.3688, 0.395], ["Si", 0.3728, 0.1226, 0.4043], ["Si", 0.1217, 0.8725, 0.4063], ["Si", 0.3724, 0.6277, 0.3991], ["Si", 0.6247, 0.3702, 0.4076], ["Si", 0.8718, 0.1294, 0.4006], ["Si", 0.6189, 0.8677, 0.3965], ["Si", 0.8658, 0.6262, 0.4037], ["Si", 0.9935, 0.2447, 0.3526], ["Si", 0.2468, 0.9975, 0.3581], ["Si", 0.9979, 0.7489, 0.3586], ["Si", 0.2492, 0.4997, 0.3551], ["Si", 0.5, 0.2492, 0.3589], ["Si", 0.7487, 0.9989, 0.3561], ["Si", 0.496, 0.7461, 0.3527], ["Si", 0.7457, 0.4959, 0.358], ["Si", 0.125, 0.125, 0.311], ["Si", 0.375, 0.375, 0.311], ["Si", 0.125, 0.625, 0.311], ["Si", 0.375, 0.875, 0.311], ["Si", 0.625, 0.125, 0.311], ["Si", 0.875, 0.375, 0.311], ["Si", 0.625, 0.625, 0.311], ["Si", 0.875, 0.875, 0.311], ["Si", 0.0, 0.0, 0.2666], ["Si", 0.25, 0.25, 0.2666], ["Si", 0.0, 0.5, 0.2666], ["Si", 0.25, 0.75, 0.2666], ["Si", 0.5, 0.0, 0.2666], ["Si", 0.75, 0.25, 0.2666], ["Si", 0.5, 0.5, 0.2666], ["Si", 0.75, 0.75, 0.2666], ["Si", 0.125, 0.375, 0.2221], ["Si", 0.375, 0.125, 0.2221], ["Si", 0.125, 0.875, 0.2221], ["Si", 0.375, 0.625, 0.2221], ["Si", 0.625, 0.375, 0.2221], ["Si", 0.875, 0.125, 0.2221], ["Si", 0.625, 0.875, 0.2221], ["Si", 0.875, 0.625, 0.2221], ["Si", 0.0, 0.25, 0.1777], ["Si", 0.25, 0.0, 0.1777], ["Si", 0.0, 0.75, 0.1777], ["Si", 0.25, 0.5, 0.1777], ["Si", 0.5, 0.25, 0.1777], ["Si", 0.75, 0.0, 0.1777], ["Si", 0.5, 0.75, 0.1777], ["Si", 0.75, 0.5, 0.1777], ["Si", 0.125, 0.125, 0.1333], ["Si", 0.375, 0.375, 0.1333], ["Si", 0.125, 0.625, 0.1333], ["Si", 0.375, 0.875, 0.1333], ["Si", 0.625, 0.125, 0.1333], ["Si", 0.875, 0.375, 0.1333], ["Si", 0.625, 0.625, 0.1333], ["Si", 0.875, 0.875, 0.1333], ["Si", 0.9981, 0.0038, 0.0876], ["Si", 0.2485, 0.252, 0.0894], ["Si", 0.002, 0.4998, 0.0868], ["Si", 0.2548, 0.7478, 0.0875], ["Si", 0.5008, 0.9996, 0.0883], ["Si", 0.7493, 0.2514, 0.0872], ["Si", 0.4995, 0.4995, 0.087], ["Si", 0.7559, 0.7477, 0.0899], ["Si", 0.1282, 0.3742, 0.0416], ["Si", 0.3736, 0.1282, 0.0455], ["Si", 0.1319, 0.8785, 0.0452], ["Si", 0.3815, 0.6293, 0.0397], ["Si", 0.6237, 0.3719, 0.0414], ["Si", 0.8741, 0.133, 0.0403], ["Si", 0.6317, 0.8726, 0.0467], ["Si", 0.8808, 0.6291, 0.0422], ["Si", 0.0249, 0.2326, 0.995], ["Si", 0.2321, 0.0253, 0.0013], ["Si", 0.9922, 0.7796, 0.9998], ["Si", 0.2772, 0.4768, 0.9987], ["Si", 0.4753, 0.262, 0.9975], ["Si", 0.7675, 0.9793, 0.0008], ["Si", 0.54, 0.7342, 0.9986], ["Si", 0.7357, 0.5187, 0.001], ["O", 0.5201, 0.4449, 0.8862], ["O", 0.4987, 0.1968, 0.9494], ["Mg", 0.0847, 0.1812, 0.8951], ["O", 0.9815, 0.4312, 0.7302], ["Mg", 0.2395, 0.5091, 0.4987], ["Mg", 0.5186, 0.3136, 0.8038], ["O", 0.8649, 0.1122, 0.5934], ["O", 0.9951, 0.2788, 0.9449], ["O", 0.2254, 0.4407, 0.6759], ["O", 0.0519, 0.7438, 0.7043], ["Zr", 0.6851, 0.7166, 0.6625], ["Zr", 0.3368, 0.4398, 0.891], ["O", 0.012, 0.4041, 0.5739], ["Zr", 0.5388, 0.0385, 0.8112], ["Zr", 0.1167, 0.5633, 0.7144], ["O", 0.2716, 0.616, 0.8746], ["Zr", 0.9842, 0.9251, 0.7158], ["Zr", 0.3639, 0.0878, 0.9048], ["O", 0.3494, 0.2871, 0.6219], ["Mg", 0.9116, 0.9247, 0.9237], ["O", 0.8279, 0.9296, 0.7501], ["Zr", 0.7544, 0.1428, 0.7352], ["Zr", 0.6257, 0.4792, 0.7257], ["O", 0.2614, 0.2667, 0.8992], ["Zr", 0.0265, 0.3353, 0.7856], ["Zr", 0.2338, 0.073, 0.7422], ["O", 0.4806, 0.1865, 0.8584], ["O", 0.5814, 0.0078, 0.4824], ["O", 0.5385, 0.8606, 0.7902], ["Mg", 0.7402, 0.2553, 0.5656], ["Mg", 0.4035, 0.351, 0.5323], ["O", 0.0932, 0.0825, 0.6984], ["O", 0.1935, 0.7517, 0.6091], ["O", 0.371, 0.0946, 0.79], ["O", 0.5935, 0.051, 0.7377], ["O", 0.7577, 0.2007, 0.5002], ["O", 0.7757, 0.3728, 0.616], ["Zr", 0.1662, 0.3769, 0.6093], ["Mg", 0.134, 0.6374, 0.9192], ["O", 0.3009, 0.9911, 0.9559], ["O", 0.0563, 0.5236, 0.4826], ["O", 0.0013, 0.5488, 0.8894], ["Mg", 0.3349, 0.4953, 0.7794], ["O", 0.2132, 0.0619, 0.8646], ["Zr", 0.0064, 0.1195, 0.6359], ["O", 0.772, 0.5459, 0.5376], ["O", 0.3858, 0.0152, 0.6251], ["O", 0.8947, 0.1901, 0.7798], ["O", 0.6625, 0.1839, 0.7982], ["O", 0.519, 0.8178, 0.9558], ["O", 0.0563, 0.9322, 0.6386], ["O", 0.422, 0.4745, 0.4858], ["O", 0.6348, 0.6221, 0.9845], ["O", 0.3798, 0.8742, 0.4616], ["O", 0.6419, 0.0877, 0.5684], ["Zr", 0.2011, 0.1217, 0.5322], ["Zr", 0.8226, 0.1433, 0.8439], ["Mg", 0.619, 0.4619, 0.6078], ["O", 0.9924, 0.6955, 0.5648], ["Zr", 0.6166, 0.5722, 0.8405], ["O", 0.137, 0.5104, 0.7849], ["Zr", 0.3826, 0.3457, 0.6835], ["O", 0.2798, 0.8013, 0.8093], ["Mg", 0.1583, 0.7713, 0.5453], ["O", 0.804, 0.452, 0.9606], ["O", 0.2302, 0.5164, 0.9503], ["O", 0.3837, 0.3767, 0.9833], ["O", 0.5345, 0.4434, 0.6672], ["O", 0.5554, 0.327, 0.5698], ["O", 0.5675, 0.7208, 0.8762], ["Mg", 0.1374, 0.9205, 0.8296], ["O", 0.7377, 0.7999, 0.4924], ["O", 0.3611, 0.1642, 0.7018], ["Zr", 0.3986, 0.7615, 0.7594], ["O", 0.5914, 0.6816, 0.7248], ["O", 0.7438, 0.3201, 0.7124], ["O", 0.1375, 0.1849, 0.5888], ["O", 0.8517, 0.0672, 0.679], ["O", 0.6065, 0.6251, 0.4603], ["Mg", 0.7001, 0.8052, 0.7682], ["O", 0.4584, 0.9457, 0.8752], ["Zr", 0.4787, 0.0131, 0.6847], ["O", 0.4513, 0.6228, 0.8054], ["Zr", 0.8824, 0.6825, 0.8608], ["O", 0.1016, 0.9538, 0.7673], ["O", 0.3487, 0.9156, 0.7208], ["O", 0.2901, 0.6257, 0.7338], ["Zr", 0.0231, 0.7384, 0.6317], ["O", 0.1188, 0.117, 0.4642], ["O", 0.7231, 0.9952, 0.9501], ["Mg", 0.7131, 0.7108, 0.5517], ["O", 0.0418, 0.7623, 0.9501], ["O", 0.2596, 0.4485, 0.5599], ["O", 0.3449, 0.3825, 0.8278], ["O", 0.7587, 0.6868, 0.8115], ["O", 0.7599, 0.2668, 0.886], ["O", 0.5978, 0.1296, 0.6495], ["Zr", 0.8768, 0.4114, 0.667], ["O", 0.0404, 0.7694, 0.8449], ["Mg", 0.4, 0.7533, 0.8562], ["Zr", 0.4811, 0.1626, 0.5947], ["O", 0.6364, 0.6451, 0.6073], ["O", 0.744, 0.8833, 0.5707], ["O", 0.2412, 0.2967, 0.4891], ["O", 0.3746, 0.1589, 0.54], ["Zr", 0.9447, 0.5332, 0.5385], ["O", 0.8431, 0.81, 0.6515], ["O", 0.6056, 0.8877, 0.6605], ["O", 0.4516, 0.3877, 0.7452], ["O", 0.767, 0.558, 0.688], ["Zr", 0.7396, 0.9922, 0.5159], ["O", 0.0196, 0.2946, 0.6537], ["O", 0.1927, 0.9504, 0.5485], ["O", 0.919, 0.9886, 0.489], ["O", 0.987, 0.3024, 0.8513], ["O", 0.1682, 0.2299, 0.7775], ["O", 0.1204, 0.1177, 0.9836], ["Zr", 0.8887, 0.4039, 0.9047], ["O", 0.6403, 0.448, 0.7913], ["O", 0.2353, 0.6985, 0.4933], ["O", 0.6949, 0.0038, 0.8545], ["O", 0.7732, 0.524, 0.8733], ["O", 0.0171, 0.5525, 0.6521], ["O", 0.8829, 0.3755, 0.4623], ["Mg", 0.2843, 0.2124, 0.8293], ["Zr", 0.626, 0.8772, 0.9045], ["Mg", 0.2347, 0.9251, 0.6136], ["O", 0.8028, 0.7996, 0.9004], ["Mg", 0.588, 0.278, 0.901], ["O", 0.8914, 0.892, 0.9894], ["Zr", 0.733, 0.0014, 0.6234], ["Mg", 0.1661, 0.6565, 0.8232], ["O", 0.9507, 0.0544, 0.881]]}, "definitions": "The barrier for holes is the channel's valence edge less the insulator's, and that for electrons is the insulator's conduction edge less the channel's. By our own rule, the glass's valence edge passes over one filled level for every 20 anions, which in oxides usually puts it 0.2 to 0.7 eV under the highest, and with nitrogen can put it further. Its conduction edge passes over up to as many empty levels that are spread over fewer than ten atoms.", "run_times": ["r²SCAN and HSE06 on the channel's crystal in our DFT code (8 atoms): 26 s on 16 vCPUs (Intel Xeon).", "melt, quench and vibrations of the glass with PET-MAD, 6 runs (104 atoms): 2,075 to 2,590 s each on 4 vCPUs (AMD EPYC).", "r²SCAN relaxation of the glass in our DFT code, 6 runs (104 atoms): 105 to 315 s each on 16 vCPUs (AMD EPYC, Intel Xeon).", "levels of the glass in our DFT code, once with HSE06 and twice with dielectric-dependent PBE0, 6 runs (104 atoms): 206 to 474 s each on 16 vCPUs (AMD EPYC, Intel Xeon).", "melt and quench of the insulator on the channel with PET-MAD, 10 runs (221 atoms): 810 to 1,587 s each on 16 vCPUs (AMD EPYC, Intel Xeon).", "r²SCAN relaxation of the stack in our DFT code, 10 runs (221 atoms): 81 to 308 s each on 16 vCPUs (AMD EPYC, Intel Xeon)."]}